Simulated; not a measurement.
{"formula": "BiB2O4F", "space_group": "P3_2", "property": "surface energy and band edges", "of": {"face": "(1 0 -1 0)", "terminations": ["half a plane of O, with F at 0.33 Å beneath it as cut", "half a plane of O, with O at 0.88 Å and B at 1.13 Å beneath it as cut"]}, "method": {"name": "r²SCAN on a slab", "program": "dft"}, "notes": ["The cut leaves half of one plane on each side, and a face that ends in a whole plane can have very different values.", "The cut breaks 4.6 B–O (1.48 to 1.49 Å) and 3.4 Bi–O (2.39 to 2.41 Å) bonds per nm², besides 4.6 Bi–F (2.79 Å) and 3.4 Bi–O (2.90 Å) contacts, for the two new faces together.", "The slab's two sides differ, so its energy and stress are their means, and any pair of numbers is in the order of the terminations.", "The slab is bare and stoichiometric. A learned potential (PET-OMat) chose its cut.", "The values leave out spin–orbit coupling.", "The remaining notes are on the crystal's structure and ground state.", "With spin–orbit coupling a gap in r²SCAN is usually too narrow, so it needn't be nearer the real one than the gap without."], "caution": "Some of these results are doubtful; see the notes after them.", "values": {"mean_surface_energy_J_per_m2": null, "ionisation_energy_eV": null, "electron_affinity_eV": null}, "structure": {"cell": {"a": 6.722, "c": 6.47}, "sites": [["Bi", "3a", 0.0393, 0.4331, 0], ["B", "3a", 0.017, 0.3965, 0.4506], ["B", "3a", 0.0237, 0.9035, 0.0018], ["O", "3a", 0.0375, 0.0946, 0.886], ["O", "3a", 0.149, 0.5914, 0.3149], ["O", "3a", 0.1529, 0.3528, 0.6007], ["O", "3a", 0.3108, 0.1089, 0.6404], ["F", "3a", 0.5763, 0.1445, 0.9025]], "relaxed_in": "r²SCAN", "starting_structure": "a measured one from the Crystallography Open Database", "slab": {"atoms": 144, "thickness_A": 17.5, "surface_cell": {"a": 6.72, "b": 12.94, "gamma": 90.0}}}, "ground_state": {"method": "r²SCAN", "program": "dft", "energy_above_hull_meV_per_atom": 0, "magnetic_order": "none"}, "notes_on_the_results": {"notes": ["As cut, the slab has an electric field inside, from a polar cut or from charge that passes between its sides, and it wasn't relaxed. Another termination of this face needn't have one. Such a field tilts a slab's levels, and makes its energy depend on its thickness. So its figures are unreliable, and none is given as a value.", "The remaining notes are on the crystal's structure and ground state.", "Without spin–orbit coupling, a wide gap in r²SCAN of an oxide of Bi is typically within about 10% of the measured edge of absorption."], "on_the_method": {"known_error": "None applies, since it gives no value."}}, "run_times": {"this_property": ["The learned potential PET-OMat, first guess at the structure, which DFT may not use (24 atoms): 12 s on 4 vCPUs (AMD EPYC).", "The learned potential PET-OMat, screening and relaxations of candidate slabs, 4 runs: from 4.3 min (at most 200 atoms, 1 face) to 8.5 min (at most 128 atoms, 12 faces) on 16 vCPUs, summing to 24 min.", "r²SCAN single point, 16 runs: from 8 s (48 atoms, 24 k-points) to 5.4 min (144 atoms, 45 k-points, cell with vacuum) on 16 vCPUs, summing to 18 min.", "r²SCAN single point, 3 runs: from 31 s (24 atoms, 81 k-points) to 36 s (24 atoms, 60 k-points) on 4 vCPUs (Intel Xeon), summing to 99 s.", "r²SCAN relaxation in a fixed cell, 6 runs (cell with vacuum): from 26 s (48 atoms, 9 k-points, 7 steps) to 78 s (144 atoms, 6 k-points, 8 steps) on 16 vCPUs (AMD EPYC), summing to 4.7 min.", "r²SCAN single point with band energies, 3 runs (cell with vacuum): from 51 s (72 atoms, 12 k-points, bands at 20 k-points) to 1.9 min (144 atoms, 6 k-points, bands at 17 k-points) on 16 vCPUs (AMD EPYC), summing to 4.6 min.", "r²SCAN single point with band energies, 2 runs (24 atoms, bands at 1 k-point): 20 s (3×3×3 k-mesh) and 26 s (36 k-points) on 4 vCPUs (Intel Xeon).", "HSE06 single point with band energies (24 atoms, 3×3×3 k-mesh, bands at 4 k-points): 20 s on 16 vCPUs (AMD EPYC).", "HSE06 single point, 3 runs (4 k-points, cell with vacuum): from 30 s (48 atoms) to 1.8 min (96 atoms) on 16 vCPUs (AMD EPYC), summing to 4.0 min.", "Together these used 15 vCPU-hours.", "These runs were for 4 cuts of its faces together."]}}